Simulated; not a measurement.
{"formula": "Cu2InAlSe4", "space_group": "I-4", "property": "point defect", "of": {"defect": "N on Se's site"}, "method": {"name": "r²SCAN supercell at one k-point, searched from several starting structures in PBEsol, corrected for its size, and set against HSE06's band edges", "program": "VASP 6.6.1, with our DFT code for the band edges and the permittivity, and pydefect 0.10.1 for the correction", "known_error": "Twenty-four acceptors' levels were 0.26 eV from measured ones on average, and mostly too deep; formation energies were 0.5 eV off for Schottky and Frenkel pairs, nearly all in halides, and a like calculation of neutral oxygen vacancies was 0.8 eV off."}, "notes": ["Charges from +1 to −1 were calculated, in a supercell of 48 atoms whose images lie 10.7 Å apart. There, at one mean-value k-point, away from Γ, VASP relaxed seven defect structures with PBEsol, and then, with r²SCAN, the best at each charge that the defect held. A relaxation stops, often at its first step in the second functional, once it is predicted to gain under 4 meV more in the first or 8 meV in the second, and that gain is counted. One that runs out of steps may have up to 50 meV left. The size correction (after Kumagai and Oba) uses a static permittivity of 10.8 to 11.3 by axis.", "Only the nearest neighbours are listed, so longer bonds may be left out.", "The remaining notes are on the crystal's structure and ground state.", "r²SCAN puts Cu's and Ag's filled d levels too high, so such a compound's gap is typically 0.6 to 1.1 eV too narrow, and can close."], "caution": "Some of these results are doubtful; see the notes after them.", "values": {"stable_charges": null, "transition_levels": null, "formation_energy_with_fermi_level_at_valence_band_top_eV": null, "formation_energy_with_fermi_level_in_mid_gap_eV": null}, "structure": {"cell": {"a": 5.697, "c": 11.364}, "sites": [["Cu", "2a", 0, 0, 0], ["Cu", "2c", 0, 0.5, 0.25], ["In", "2b", 0, 0, 0.5], ["Al", "2d", 0, 0.5, 0.75], ["Se", "8g", 0.2337, 0.2368, 0.8681]], "relaxed_in": "r²SCAN", "starting_structure": "a calculated one from the Materials Project"}, "ground_state": {"method": "r²SCAN", "program": "our DFT code", "energy_above_hull_meV_per_atom": 4, "magnetic_order": "none"}, "notes_on_the_results": {"notes": ["The band edges are HSE06's, by our DFT code, 1.5 eV apart. Aligned by the mean electrostatic potential, HSE06's valence-band top lies 0.64 eV below r²SCAN's, and its conduction-band bottom 0.12 eV above r²SCAN's, whose gap is 0.70 eV with the supercell's settings. Unless it is said below, a deep level stays put while those edges move, so its depth changes by that edge's shift.", "The defect's levels aren't settled, since at a charge of +1 the whole cell rearranged. Started from the same rearrangement, the perfect supercell gains nothing that matters in PBEsol, so the rearrangement is the defect's own, and reaches too far for this cell.", "The study goes on without counting those runs of the defect, so none of the numbers below is settled. That leaves no calculated state at a charge of +1, though one there may be stable. It may lie far lower, so any formation energy below may be far too high, and any charge beyond those that were calculated is a guess. As the Fermi level rises through the gap, the defect's charge goes from 0 to −1. (0/−1) is shallow: no deeper state of its hole was found, and a hydrogen-like model with a calculated band mass of 0.69 free-electron masses binds it by roughly 0.078 eV.", "At a charge of −1, it has 1 Al at 1.83 Å, 2 Cu at 1.96 Å and 1 In at 2.13 Å, where Se had 1 Al at 2.41 Å, 2 Cu at 2.43 Å and 1 In at 2.61 Å, and lies 0.3 Å off the site, and 2 Cu atoms have moved 0.7 Å towards the defect's site.", "Formation energy, not settled: 2.49 eV with the Fermi level in mid-gap (3.15 eV at the valence-band top and 1.76 eV at the conduction-band bottom), under the conditions of growth that favour the defect most, with chemical potentials, counted from the elements at 0 K, of −1.03 eV for N and −0.33 eV for Se, in equilibrium with solid CuAlSe₂ from the Materials Project, solid CuInSe₂ from the Materials Project, solid AlN from the Materials Project and solid Cu₂InSe₃ from OQMD. These energies put the crystal 4 meV per atom above its competing phases of other formulas, which is within the functional's error, so it is taken as level with them, which narrows the chemical potentials' range or fixes them.", "At a charge of +1 at least one starting structure didn't settle, or rearranged the whole cell, and is left out.", "These further numbers aren't settled. A state at a charge of +1 isn't counted, since the whole cell rearranged. If it is counted, then by r²SCAN's own states, at +1 and −1, the uncounted state at a charge of +1 misses being stable by 1.50 eV."]}, "run_times": {"this_property": ["Our DFT code, r²SCAN single point (8 atoms, 4×4×4 k-mesh): 9 s on 4 vCPUs (Intel Xeon Platinum 8488C).", "Our DFT code, HSE06 single point (8 atoms, 75 k-points): 30 s on 16 vCPUs (Intel Xeon).", "Our DFT code, r²SCAN single point with band energies (8 atoms, 5×5×5 k-mesh, bands at 4 k-points): 11 s on 4 vCPUs (Intel Xeon 6975P-C).", "Our DFT code, r²SCAN DFPT Γ-point phonons, permittivity and Born charges with their ground state (8 atoms, 200 k-points, further k-points of its own for the field's response): 2.2 min on 16 vCPUs (AMD EPYC).", "pydefect, finite-size charge corrections, 7 runs: 2 s each on 4 vCPUs (AMD EPYC), summing to 14 s.", "Its runs, timed or not, include those on the perfect crystal, and any on an element, but not those behind its hull of competing phases."]}}